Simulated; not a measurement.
{"formula": "Ti5In2C3", "space_group": "R-3m", "property": "electric field gradients and quadrupole couplings", "method": {"name": "r²SCAN", "program": "dft", "known_error": "In our tests on 74 crystals, 83 quadrupole couplings of various elements lay typically 10% from the measured ones, and within 25% four times in five, though small ones can be far off."}, "notes": ["The gradients are for atoms at rest. Vzz is the tensor's principal value of largest size. A coupling is the size of eQVzz/h, for the isotope's tabulated quadrupole moment Q (Stone, IAEA, INDC(NDS)-0833, 2021). A site's number counts its element's sites in the structure's order.", "Spin–orbit coupling is left out, which can move the gradients at and beside In. In our tests it moved some heavy elements' by next to nothing, and Bi's in Bi₂Se₃ by over half."], "structure": {"cell": {"a": 3.123, "c": 49.832}, "sites": [["Ti", "3a", 0, 0, 0], ["Ti", "6c", 0, 0, 0.189], ["Ti", "6c", 0, 0, 0.2867], ["In", "6c", 0, 0, 0.0957], ["C", "3b", 0, 0, 0.5], ["C", "6c", 0, 0, 0.3593]], "relaxed_in": "r²SCAN", "starting_structure": "a calculated one, made by putting other elements into a structure from the Materials Project or the Crystallography Open Database and relaxing it with the learned potential PET-OMat"}, "values": {"sites": {"Ti1": {"Vzz_1e21_V_per_m2": -0.42, "asymmetry": 0.0, "isotope": "49Ti", "quadrupole_coupling_size_MHz": 2.52, "highest_NQR_line_MHz": 0.541}, "Ti2": {"Vzz_1e21_V_per_m2": 2.83, "asymmetry": 0.0, "isotope": "49Ti", "quadrupole_coupling_size_MHz": 16.9, "highest_NQR_line_MHz": 3.62}, "Ti3": {"Vzz_1e21_V_per_m2": 3.25, "asymmetry": 0.0, "isotope": "49Ti", "quadrupole_coupling_size_MHz": 19.4, "highest_NQR_line_MHz": 4.16}, "In": {"Vzz_1e21_V_per_m2": -23.3, "asymmetry": 0.0, "Vzz_axis": "along c", "isotope": "115In", "quadrupole_coupling_size_MHz": 435, "highest_NQR_line_MHz": 72.6}, "C1": {"Vzz_1e21_V_per_m2": 0.22, "asymmetry": 0.0}, "C2": {"Vzz_1e21_V_per_m2": 0.49, "asymmetry": 0.0}}}, "ground_state": {"method": "r²SCAN", "program": "dft", "energy_above_hull_meV_per_atom": 1, "magnetic_order": "none"}, "notes_on_the_results": {"notes": ["By Löwdin's projections, In's p orbital along the axis of Vzz holds 1.08 electrons, and the two across it 0.66 each on average. These counts move charge from anions to cations, so they compare only between sites with like neighbours, and to about 0.03 electron. In our tests such counts followed large changes of a gradient, but not always those of about 10%.", "At Ti1, Ti2, Ti3, C1 and C2, a coarser mesh of k-points may change the gradient by up to a quarter, or by 0.04 × 10²¹ V/m² where it is small."]}, "run_times": {"this_property": ["r²SCAN single point with electric field gradients, 2 runs (10 atoms): 7 s (1,323 k-points) and 17 s (2,704 k-points) on 16 vCPUs (AMD EPYC).", "r²SCAN single point (10 atoms, 625 k-points): 21 s on 4 vCPUs (AMD EPYC).", "Together these used 7.8 vCPU-minutes."]}}